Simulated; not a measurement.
{"formula": "Ba2InSbSe5", "space_group": "Cmc2_1", "property": "point defect", "of": {"defect": "interstitial H"}, "method": {"name": "HSE06 supercell at one k-point, with the atoms held where r²SCAN+rVV10 left them after a search in PBEsol, and corrected for its size", "program": "VASP 6.6.1, with our DFT code for the band gap and the permittivities, and pydefect 0.10.1 for the correction", "known_error": "Hydrogen's levels were 0.09 eV from measured ones on average in eight semiconductors."}, "notes": ["Only its likeliest places were calculated, so a lower one may have been missed. Only the nearest neighbours are listed, so longer bonds may be left out.", "The remaining notes are on the crystal's structure and ground state.", "Without spin–orbit coupling, a narrow gap in r²SCAN+rVV10 of a compound of Sb, Te, Hg or Tl can be too wide as well as too narrow."], "caution": "Some of these results are doubtful; see the notes after them.", "structure": {"cell": {"a": 4.304, "b": 19.022, "c": 13.157}, "sites": [["Ba", "4a", 0, 0.1134, 0], ["Ba", "4a", 0, 0.1297, 0.3788], ["In", "4a", 0, 0.4393, 0.2418], ["Sb", "4a", 0, 0.218, 0.6658], ["Se", "4a", 0, 0.0439, 0.6306], ["Se", "4a", 0, 0.2836, 0.0252], ["Se", "4a", 0, 0.3104, 0.3213], ["Se", "4a", 0, 0.3545, 0.687], ["Se", "4a", 0, 0.4963, 0.9121]], "relaxed_in": "r²SCAN+rVV10", "starting_structure": "a measured one from the Crystallography Open Database"}, "values": {"host_band_gap_eV": 1.48, "stable_charges": [1, -1], "transition_levels": [{"charges": "+1/-1", "above_valence_band_eV": 1.11, "below_conduction_band_eV": 0.36}]}, "ground_state": {"method": "r²SCAN+rVV10", "program": "our DFT code", "energy_above_hull_meV_per_atom": 0, "magnetic_order": "none"}, "notes_on_the_results": {"notes": ["By its imaginary polar vibration the perfect crystal would distort at 0 K, and these numbers are for the undistorted form.", "Charges from +1 to −1 were calculated, in a supercell of 54 atoms whose images lie 11.5 Å apart. There, at one mean-value k-point, away from Γ, VASP relaxed eleven defect structures with PBEsol, and then, with r²SCAN+rVV10, the best at each charge that the defect held. A relaxation stops, often at its first step in the second functional, once it is predicted to gain under 4 meV more in the first or 8 meV in the second, and that gain is counted. One that runs out of steps may have up to 50 meV left. The size correction (after Kumagai and Oba) uses a static permittivity taken as 15 to over 200 by axis. In our DFT code's perturbation theory with r²SCAN a polar vibration is imaginary, at 38i cm⁻¹, so the crystal has no static permittivity of its own, and that vibration is taken as real and very soft.", "VASP then ran HSE06 on three of the defect's structures and on the perfect cell, with the atoms held. Those are the states that were stable in r²SCAN or might become so, and the hybrid hasn't tested any other charge. The valence-band top is the perfect cell's highest level, moved by r²SCAN's step from its k-point to the true top, and the gap of 1.5 eV is HSE06's by our DFT code. These values leave out spin–orbit coupling, which narrows the ground state's gap by 0.03 eV.", "As the Fermi level rises through the gap, the defect's charge goes from +1 to −1. (+1/−1) lies 1.11 eV above the valence-band top and 0.36 eV below the conduction-band bottom. It takes more than one electron at once (negative U), and there the charge 0 lies 0.36 eV higher by a hydrogen-like estimate.", "Counting from the valence-band top, the study from r²SCAN+rVV10's energies, in the same gap, has (+1/−1) at 1.02 eV.", "At a charge of +1, it has 1 Se at 1.49 Å. At a charge of −1, it has 1 Sb at 1.79 Å."]}, "run_times": {"this_property": ["Our DFT code, r²SCAN single point, 2 runs (18 atoms): 50 s (20 k-points) and 2.4 min (80 k-points) on 4 vCPUs (Intel Xeon).", "Our DFT code, r²SCAN single point with band energies, 2 runs (18 atoms, 20 k-points): 12 s (bands at 21 k-points) and 18 s (bands at 49 k-points) on 16 vCPUs (AMD EPYC).", "Our DFT code, r²SCAN single point with band energies (18 atoms, 20 k-points, bands at 17 k-points): 2.0 min on 4 vCPUs (Intel Xeon).", "Our DFT code, HSE06 single point with band energies (18 atoms, 40 k-points, bands at 2 k-points): 6.8 min on 32 vCPUs (AMD EPYC).", "Our DFT code, r²SCAN single point with band energies (18 atoms, 60 k-points, bands at 4 k-points): 43 s on 4 vCPUs (AMD EPYC).", "Our DFT code, r²SCAN DFPT Γ-point phonons, permittivity and Born charges with their ground state (18 atoms, 40 k-points, further k-points of its own for the field's response): 3.2 min on 16 vCPUs (AMD EPYC).", "Our DFT code, r²SCAN DFPT Γ-point phonons with their ground state (18 atoms, 120 k-points): 3.2 min on 16 vCPUs (AMD EPYC).", "pydefect, finite-size charge corrections, 16 runs: 2 to 4 s each on 4 vCPUs, summing to 50 s.", "Its runs, timed or not, include those on the perfect crystal, and the semilocal search for the defect's structures."]}}